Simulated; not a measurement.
{"film": "amorphous InGaZnO₄ (cooled at 270 K/ps)", "defect": "one F in place of an O", "series": "F atoms in place of O in amorphous InGaZnO₄ (cooled at 270 K/ps), from site to site", "method": "Plane-wave PAW DFT in our DFT code, at the one k-point (¼, ¼, ¼) and at the film's own fixed lattice. r²SCAN found the structures, with the middle of a smooth cutoff at 330 eV in the searches and then at 540 eV. HSE06, DD-PBE0 and HISS are single points at those structures, at 510 eV. DD-PBE0 has 1/ε∞ = 0.279 of exact exchange, by the film's calculated ε∞, and HISS is a double range-separated hybrid. An even number of electrons was relaxed without spin, and then tested for a lower magnetic state in r²SCAN, but not in the hybrids. \"HSE06, relaxed\" is no single point, but has each structure converged again in HSE06. At each charge DFT relaxed starting structures about the site. Where a first round of those gave a form of the wanted sort, with an even number of electrons, a learned potential proposed more. The lowest form of that sort was taken, which needn't be the lowest in the cell. Where hops were searched, it then settled, step by step, into any lower minimum that it reaches with its charge kept, either over less than 0.2 eV or, if that minimum is no hop away, by a way no higher than its lowest hop. The film wasn't annealed about it. At +1 it's the ion F⁻ at the chosen O's site, or within 2.5 Å of it. At −1, r²SCAN searched for a form that traps two further electrons on metals, of which one lies within 4.2 Å of that site or of the ion. Where there is none, or the level (+1/−1) lies over the conduction edge, it's a shallow donor as far as this search shows, and any such trap is at most metastable. Its starts had the ion at or beside its site, so that form and level are for an ion that has had no time to diffuse away. Parting into a neutral vacancy and a distant ion is often lower, and is estimated apart, where both were calculated. That adds the vacancy's formation energy to that of the added ion that is its cell's lowest in r²SCAN, with no interaction or barrier. Charge 0 wasn't searched, since all three traps of one electron that we tested gave it to the band in a larger cell. A formation energy has the Fermi level at the same method's conduction edge, counts F from ½F₂ and O from ½O₂ at rest, and has Kumagai and Oba's correction for a charge's images. A level (q/q′) is the Fermi level at which those charges' lowest forms tie. Unless they say otherwise, levels are counted from the same method's conduction edge in the perfect cell, with its atoms at rest, so a positive one is in the band. The valence edge is that cell's highest filled level, and a level under it means that the holes would rather be in the band. Two charges' forms may lie at different places, and what is calculated from both then includes the energy of that move. The edges are from a 2×2×2 mesh through Γ. Electrons that spread over more than a quarter of the atoms are the band's, and give no value. Atoms' charges and spins, lengths and harmonic wavenumbers are r²SCAN's, the last with all but the defect's own atoms held. A free energy adds the ideal gases, those atoms' modes and an O₂'s spin states, less the chosen O's three modes for each O of the film that those atoms include or replace, and no other change in the film's vibrations or edges. To see whether the glass itself had relaxed, each of r²SCAN's forms was undone and relaxed, which can miss a gain. A form one hop away wasn't, and may include one. It's the end of a hop that was recorded, and others may end lower. In, Ga and Zn count as bonded to O, F or N within 2.65, 2.35 and 2.5 Å, and to Cl within 0.35 more. Two anions are bonded within 2.1 Å, or 2.3 with Cl. A metal's count of O leaves out an added O₂. Its bond to O is broken or made if it passes that length by 0.15 Å on both sides. Coordinates are in Å from the middle of the defect's anions, or from the O that has most of a lone hole, as are a form's distances to the chosen site and to other forms. The film's change leaves out any atom that is added or taken out, with its bonds.", "film's_making": "The film is modelled by 8 cubic, periodic and stoichiometric cells of 168 atoms, with no surface and no hydrogen of their own. A learned potential cooled each from a melt, at 270 K/ps from 1,900 to 700 K, at no pressure. r²SCAN relaxed the cells to zero pressure, though a cube keeps a shear stress of about 1 GPa, and aged them: it put a vacancy (neutral, and +2) or a proton at each O, or a hydride beside each metal atom, relaxed, undid that and relaxed again, and kept any form that was over 0.04 eV lower with no O–O or metal–metal bond. A wider search can still find lower ones. A sputtered or ALD film isn't made so, and its structure may differ.", "known_errors": "At 30 sites of ten such defects in three compositions, r²SCAN's search was repeated with up to twice the starts and other random shakes. Of their 55 forms, 51 kept their energy within 0.05 eV. The other four differed by 0.3 to 0.5 eV (20 to 35% of r²SCAN's mean gap), two each way, so a search can miss a lower form. The two that fell were among the five traps beside F or Cl, so the level (+1/−1) may well be too high, there by 0.15 eV. In cells four times as large, relaxed again in r²SCAN at the lower cutoff and with no new search, 55 formation energies moved by 0.13 eV, and 39 levels by 0.12 (root mean squares; both about 9% of that gap). Those of charged added O, of two holes and of two trapped electrons moved by up to 0.5. At the same structures, 16 r²SCAN levels differed in VASP by 0.04 eV, and 47 formation energies by 0.08 (root mean squares; 3 and 6% of that gap). From each method's conduction edge, 27 two-electron levels of added O, and of N, F or Cl in an O's place, lay on average 0.60 eV higher in r²SCAN than in the RPA with G₀W₀'s edge, and 0.42 higher in HSE06 (20 and 14% of G₀W₀'s gap). DD-PBE0's and HISS's differed from the RPA's by 2 and 4% of it (root mean squares).", "lab_check": "No energy or level of this defect in an amorphous film was compared with a measurement, so those and their trends with composition are unchecked. In crystals, the enthalpies of making ZnF₂ and GaF₃ from their metals' oxides and F₂, with O₂ given off, were compared with measured ones, at 298 K and with r²SCAN's harmonic modes. HSE06's were 2.5% off (0.05 eV for each F; a root mean square), within our bar of 0.2 eV, r²SCAN's and DD-PBE0's 3%, and HISS's 6%. In crystalline In₂O₃ and ZnO, r²SCAN's search found no form that traps further electrons. That agrees with measured films of In₂O₃ and (Mg,Zn)O, in which F is a shallow donor, though most of their F gives no carrier. HSE06's gap of amorphous InGaZnO₄ is 21% under measured ones, and DD-PBE0's and HISS's are 8 to 9% over.", "cell": {"atoms": "In24 Ga24 Zn24 O96", "side_Å": 13.01, "film's_density_g/cm³": 5.75}, "site": "cell 3, site 167 (In2Zn2), an O that was chosen at random, apart from its cell's others", "that_O_in_the_perfect_film": {"its_metals_(and_how_many_O_each_has)": "Zn at 1.87 Å (4 O), Zn at 1.98 Å (5 O), In at 2.08 Å (6 O), In at 2.22 Å (6 O)", "Bader_charge_e": -1.28, "electron's_potential_energy_over_the_mean_at_O_eV": 0.01, "atoms_within_3.5_Å_of_it_xyz": "O 0.00 0.00 0.00; Zn 1.79 0.53 0.11; Zn -1.15 1.17 1.11; In -0.73 -1.91 0.37; In -0.85 0.46 -2.00; O -1.79 1.94 -0.72; O -2.22 -1.23 -1.16; O -2.32 -0.46 1.55; O 0.40 2.81 0.68; O 0.77 -0.56 -2.86; O 2.45 -0.05 1.87; O 0.49 2.16 -2.21; O 0.63 -2.90 -1.22; O 0.92 -2.73 1.44; O 3.10 -0.84 -0.57; Ga -0.25 3.32 -1.02"}, "cell's_gap_eV": {"r²SCAN": 1.24, "HSE06": 2.32, "DD-PBE0": 3.29, "HISS": 3.19, "HSE06, relaxed": 2.4}, "calculated_static_permittivity_in_the_correction": 12.3, "charges": [{"charge": "+1", "starting_structures": "24", "it_is": "a fluoride ion", "its_anions": [{"atom": "F", "its_metals_(and_how_many_O_each_has)": "Zn at 2.04 Å (3 O), In at 2.33 Å (4 O), In at 2.35 Å (4 O)", "Bader_charge_e": -0.8}], "from_the_chosen_site_Å": 1.28, "film's_change": {"furthest_move": "In by 1.76 Å", "move_over_0.5_Å": "4 In, 13 O, 2 Zn and 1 Ga", "bonds_broken": "8 In–O, 1 Ga–O and 3 Zn–O", "bonds_made": "6 In–O, 1 Ga–O and 3 Zn–O"}, "atoms_within_3.5_Å_xyz": "F 0.00 0.00 0.00; Zn 1.36 0.83 1.27; In 1.43 -1.56 -0.96; In -0.66 0.85 -2.08; O 0.01 -2.71 0.10; O 2.65 -0.50 0.40; O 0.82 -0.58 -2.61; O 0.09 2.53 -1.22; In -1.37 -1.77 1.70; O -2.67 -1.11 0.19; O 0.42 0.43 2.87; O -2.17 2.07 0.67; Zn -1.37 1.43 2.47; Ga -0.85 3.31 0.14; O 2.54 2.29 0.69; O -2.54 0.14 -2.40", "its_own_atoms'_wavenumbers_cm⁻¹": [321, 271, 216], "formation_energy_eV": {"r²SCAN": -1.41, "HSE06": -1.14, "DD-PBE0": -0.74, "HISS": -0.79, "HSE06, relaxed": -1.15}, "of_which_the_images'_correction_in_r²SCAN_eV": 0.12, "to_add_for_a_free_energy_eV": {"against": "1 bar of F₂ and 0.2 bar of O₂"}}, {"charge": "−1", "starting_structures": "38, of which 23 shared their charge with a band, or had no bond to hold it", "it_is": "a fluoride ion, with two electrons trapped near it", "its_anions": [{"atom": "F", "its_metals_(and_how_many_O_each_has)": "Zn at 1.97 Å (3 O), Zn at 2.07 Å (4 O), In at 2.19 Å (5 O)", "Bader_charge_e": -0.8}], "trapped_electrons": {"of_the_highest_filled_level": "In with 4 O has 20% (and gains 0.66 e), In with 5 O has 13% (and gains 0.39 e)", "closest_of_those_metals": "In–In at 3.11 Å, against 3.85 in the perfect film"}, "from_the_chosen_site_Å": 0.33, "film's_change": {"furthest_move": "O by 2.47 Å", "move_over_0.5_Å": "4 O and 2 Zn", "bonds_broken": "2 In–O and 3 Zn–O", "bonds_made": "1 Ga–O and 3 Zn–O"}, "atoms_within_3.5_Å_xyz": "F 0.00 0.00 0.00; Zn 1.82 0.76 -0.05; Zn -1.39 1.31 0.79; In -0.91 -1.99 0.02; In -0.65 0.52 -2.52; O -2.42 -0.37 1.20; O 0.25 2.77 0.36; O -1.79 1.88 -1.14; O 2.38 0.04 1.64; O -2.30 -1.17 -1.47; O 0.82 -2.73 0.98; O 2.91 -0.73 -0.84; O 0.32 -2.77 -1.58; In 1.84 -1.35 -2.57", "its_own_atoms'_wavenumbers_cm⁻¹": [412, 323, 152], "trapped_electrons'_Kohn–Sham_level_from_the_conduction_edge_eV": {"r²SCAN": -0.29, "HSE06": -0.85, "DD-PBE0": -1.7, "HISS": -1.31}, "formation_energy_eV": {"r²SCAN": 0.99, "HSE06": 0.84, "DD-PBE0": 0.46, "HISS": 0.79}, "of_which_the_images'_correction_in_r²SCAN_eV": 0.02, "to_add_for_a_free_energy_eV": {"against": "1 bar of F₂ and 0.2 bar of O₂"}}], "between_the_charges'_forms_in_r²SCAN_Å": {"+1 and −1": 1.5}, "levels_from_the_conduction_edge_eV": {"(+1/−1)": {"r²SCAN": 1.2, "HSE06": 0.99, "DD-PBE0": 0.6, "HISS": 0.79}}, "stablest_of_these_charges_at_the_conduction_edge,_before_any_hop": {"r²SCAN": "+1", "HSE06": "+1", "DD-PBE0": "+1", "HISS": "+1"}, "those_methods_agree_on_it": true, "formation_energy_of_this_site's_bare_vacancy,_before_any_settling_elsewhere,_by_charge_eV": {"+2": {"r²SCAN": 4.05, "HSE06": 4.4, "DD-PBE0": 5.34, "HISS": 5.74, "HSE06, relaxed": 4.44}, "0": {"r²SCAN": 3.87, "HSE06": 3.7, "DD-PBE0": 3.78, "HISS": 4.26, "HSE06, relaxed": 3.69}}, "energy_of_filling_it_from_½F₂,_with_electrons_at_the_conduction_edge_eV": {"from charge 0 to +1": {"r²SCAN": -5.29, "HSE06": -4.84, "DD-PBE0": -4.52, "HISS": -5.05, "HSE06, relaxed": -4.84}, "from charge +2 to +1": {"r²SCAN": -5.46, "HSE06": -5.54, "DD-PBE0": -6.08, "HISS": -6.53, "HSE06, relaxed": -5.59}}, "if_it_parts_into_that_vacancy_and_a_distant_ion": {"added_ions_compared_in_this_cell": 2, "formation_energy_of_the_lowest_at_−1_eV": {"r²SCAN": -3.53, "HSE06": -3.47, "DD-PBE0": -3.92, "HISS": -4.05, "HSE06, relaxed": -3.5}, "its_sum_with_the_neutral_vacancy's_eV": {"r²SCAN": 0.35, "HSE06": 0.22, "DD-PBE0": -0.14, "HISS": 0.21, "HSE06, relaxed": 0.19}, "that_sum_over_the_searched_form_at_−1_eV": {"r²SCAN": -0.64, "HSE06": -0.61, "DD-PBE0": -0.6, "HISS": -0.59}, "level_(+1/−1)_with_that_sum,_from_the_conduction_edge_eV": {"r²SCAN": 0.88, "HSE06": 0.68, "DD-PBE0": 0.3, "HISS": 0.5, "HSE06, relaxed": 0.67}}, "notes": ["At charge +1, this is the form into which it settled while its hops were searched, 0.63 eV under the first search's lowest in r²SCAN. ", "At charge −1, in r²SCAN, the highest filled level lies over the conduction edge or within 0.3 eV of it, so in a larger cell the band may take its electrons.", "At charge −1, relaxing in HSE06 led to another structure, with a move of 0.8 Å, so that has no value.", "At charge −1, the film doesn't go back once the defect is undone, but in r²SCAN stays 0.94 eV over where it began.", "In r²SCAN, HSE06, DD-PBE0 and HISS it's a shallow donor here, unless the ion can leave its site behind, and this form at −1 is at most metastable."], "note_on_the_runs": "A run of rough relaxations has up to four, with the time of all and the steps of the longest.", "run_times": ["rough r²SCAN relaxations of a search, in our DFT code, 34 runs (168 atoms): 61 to 3,761 s each on 4 vCPUs (AMD EPYC, Intel Xeon).", "relaxations with a learned potential, and not DFT (168 atoms): 9 s on one shared H100.", "r²SCAN relaxation and single point, in our DFT code, 6 runs (168 atoms): 173 to 635 s each on 8 vCPUs (AMD EPYC, Intel Xeon).", "single points in HSE06, DD-PBE0, HISS, with the search for lower states, in our DFT code, 3 runs (168 atoms): 47 to 88 s each on one H100.", "HSE06 relaxation and single point, in our DFT code, 3 runs (168 atoms): 23 to 27 s each on one H100.", "r²SCAN force constants by finite differences, in our DFT code, 4 runs (168 atoms): 282 to 925 s each on 8 vCPUs (AMD EPYC, Intel Xeon).", "the molecule F₂ in each method, with its modes, in our DFT code (2 atoms): 166 s on 8 vCPUs (AMD EPYC).", "the molecule O₂ in each method, in our DFT code (2 atoms): 69 s on one H200.", "rough r²SCAN relaxations of a search, in our DFT code (168 atoms): 48 s on 8 vCPUs (AMD EPYC).", "single points in HSE06, DD-PBE0, HISS, with the search for lower states, in our DFT code (168 atoms): 41 s on one H200.", "HSE06 relaxation and single point, in our DFT code (168 atoms): 22 s on one H200.", "single points in r²SCAN, HSE06, DD-PBE0, HISS, with the search for lower states, in our DFT code (168 atoms): 120 s on one H200.", "single points in HSE06, with the search for lower states, in our DFT code (168 atoms): 39 s on one H200."]}